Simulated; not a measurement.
{"formula": "BaMgGa", "space_group": "Pnma", "property": "orbital make-up of the electronic states", "method": {"name": "r²SCAN, with Löwdin's projections of the states", "program": "our DFT code", "known_error": "In our tests on 61 crystals, our DFT code and VASP agreed within 0.05 eV on a centre and 1 point on a share nine times in ten, but another choice of orbitals often changes a share by 10 to 60% of itself, and typically moves a centre by 0.1 eV, or by 0.3 for an early metal's d and 0.7 for a metal's p."}, "notes": ["Our DFT code projects the states on free atoms' orbitals, made orthogonal by Löwdin's method, and our own script averages over energy, so counts and shares are approximate.", "A shell's centre is the mean energy of the middle 80% of its filled states, over all its element's atoms, and its marks are the means around their 10% and 90% points. Its count includes its share of the bonds, so a formally empty shell has one too.", "Energies are from the Fermi level, and states are counted down to −17 eV. A shell may have gaps between its marks, so its centre is a mean and needn't be a level. Weight in a distant band can pull a mark far out, and the centre too.", "Densities of states are of both spins, and are converged to about 5%, except beside narrow peaks and in dips. Those at the Fermi level are averaged over about 0.1 eV, so beside a steep edge they take in its tail.", "The rest of the states lies in shells that aren't named, such as most elements' outer s, or in no orbital, as between the atoms. Most metals' empty p shells aren't projected on, so their neighbours' counts and shares take in part of that weight.", "The empty d shell of Ba is projected on for the shares, and not for the counts.", "The d shell of Ba is wide enough to take in part of the neighbours' states, so its weight at the Fermi level can be too high.", "These states are calculated without spin–orbit coupling, which would split Ba 5p."], "structure": {"cell": {"a": 8.501, "b": 5.064, "c": 8.25}, "sites": [["Ba", "4c", 0.0085, 0.25, 0.1778], ["Mg", "4c", 0.151, 0.25, 0.5776], ["Ga", "4c", 0.3106, 0.25, 0.8961]], "relaxed_in": "r²SCAN", "starting_structure": "a calculated one from the Alexandria database"}, "values": {"filled_shells": {"Ba 5p": {"electrons_per_atom": 6.0, "centre_eV": -13.82, "lower_mark_eV": -14.1, "upper_mark_eV": -13.6}, "Ga 4s": {"electrons_per_atom": 1.7, "centre_eV": -5.74, "lower_mark_eV": -6.5, "upper_mark_eV": -3.4}, "Ga 4p": {"electrons_per_atom": 3.5, "centre_eV": -1.14, "lower_mark_eV": -3.3, "upper_mark_eV": -0.1}}, "states_at_the_fermi_level_per_eV_per_atom": 0.94, "mean_states_per_eV_per_atom_in_ranges_from_the_fermi_level": {"−1.5 to 0 eV": 0.7, "−0.3 to 0 eV": 1.04, "0 to 0.3 eV": 0.66, "0 to 1.5 eV": 0.43}, "shares_at_the_fermi_level_percent": {"Ga 4p": 58, "Ba 5d": 33, "Ga 4s": 1, "the rest": 8}, "states_at_the_fermi_level_per_eV_per_atom_of_its_element": {"Ba 5d": 0.93, "Ga 4s": 0.026, "Ga 4p": 1.66}}, "ground_state": {"method": "r²SCAN", "program": "our DFT code", "energy_above_hull_meV_per_atom": 47, "magnetic_order": "none"}, "notes_on_the_results": {"notes": ["Within 1.5 eV of the Fermi level the density of states, per eV and atom and averaged over about 0.1 eV, is highest (1.12) at −0.10 eV. It stays above half of that from −0.33 to +0.23 eV. Within 1.5 eV of the Fermi level it is lowest (0.089) at +0.90 eV.", "The remaining notes are on the crystal's structure and ground state.", "The crystal lies 47 meV per atom above another structure of this formula, one from OQMD in space group P4/nmm."]}, "run_times": {"this_property": ["Our DFT code, r²SCAN single point with density of states, 2 runs (12 atoms, 140 k-points, 832-point k-mesh for the density of states): 26 to 38 s each on 16 vCPUs.", "Of these, the runs added for the analysis of the shells (methods run: r²SCAN) used 10 vCPU-minutes.", "Of these, the runs added for the analysis of the Fermi level (methods run: r²SCAN) used 6.9 vCPU-minutes.", "A calculation may also rest on runs that weren't added for it."]}}